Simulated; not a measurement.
{"property": "migration barrier of a dopant or an impurity", "host": "GaAs", "host_structure": "zinc-blende", "guest": "La", "defect": "interstitial La", "charge": 3, "unpaired_electrons": 0, "choice_of_charge": "Only this charge was tried. It needn't be the stable one at a given Fermi level.", "definition": "The highest point of the lowest path that was found on which the guest can travel without end in at least one direction, counted from the defect's lowest form (a form is a relaxed local minimum), at a fixed charge and spin. As for diffusion in equilibrium, the path needn't pass through that form, though a guest that starts there has to get out of it first. The guest may take a host atom's site while that atom stays beside it (within 3.3 Å for the lowest form, unless the path has a lower one, and about 4.7 Å on the way, or 0.3 Å more in the larger cell). It leaves out the energy to form the defect, and any trapping at others.", "method": "Plane-wave PAW DFT in our DFT code, on the host's r²SCAN lattice, with the supercell fixed and all atoms free. Forms were relaxed from many starts and joined by climbing-image elastic bands, in r²SCAN at 420 eV, in 64 sites with 2×2×2 k-points. The search then went on from its low forms and hops in 216 sites with one mean-value k-point. In all it took 81 relaxations and 46 bands in r²SCAN. r²SCAN's barrier is from single points on the deciding structures, at 520 eV with 2×2×2 k-points. HSE06's adds to each of those the change from r²SCAN to HSE06 in the 64-site cell, where both relaxed the forms and the bands. HSE06 had no search of its own. The barrier has no spin polarisation. Single points at 420 eV, with the searches' k-points, then tested the lowest form and the highest saddle against r²SCAN's triplet and, if that lay under 2.5 eV above, against a start with opposite spins. Warnings about magnetism can come from those. A charged cell has a uniform background, and no correction, which would nearly cancel in a barrier. There is no zero-point, thermal, spin–orbit or added dispersion term.", "known_errors": "Against measured barriers of interstitials, r²SCAN missed 13 in covalent semiconductors, mostly silicon, by 0.11 eV on average (at worst 0.75 too low); 5 of H, Li and He in TiO₂, SnO₂ and In₂O₃ by 0.42 eV on average (at worst 1.15 too low); and 10 loosely measured ones, most in nitrides, by 0.43 eV on average (at worst 1.15 too low). HSE06 did about as well. None was of a halogen or in HfO₂, ZrO₂ or Al₂O₃, and a measured barrier can include trapping or be along a harder direction. The search can miss a lower form or path. A second one, with other random starts and twice the effort, moved 3 of 97 barriers by over 0.1 eV. VASP, on the same structures, came within 0.02 eV of 18 r²SCAN barriers of closed-shell defects in hosts with a gap, on average, and 0.11 at worst.", "migration_barrier_eV": {"r2SCAN": 1.29, "HSE06": 1.35}, "r2SCAN_barrier_is_for_travel": "in all three dimensions", "directions": {"about": "These are r²SCAN's as relaxed, and those by extent count from form A. Directions and planes are in the conventional cell, and stand for their equivalents, which together may span more dimensions than one path does. All but the lowest had a lighter search, and so are upper bounds.", "r2SCAN_barriers_by_extent_of_travel_eV": {"in all three dimensions": 1.32}}, "path": {"about": "Structures and energies here are r²SCAN's as relaxed, before the final single points, and energies count from form A. A letter stands for all of a form's copies by symmetry, and a hop may be taken either way. Up to five of the lowest forms are listed, with those on the path. Other atoms than those named may lie well off their sites.", "forms": {"A": {"r2SCAN_energy_eV": 0.0, "is": "La between the sites. Nearest to the guest are 4 Ga at 2.85 to 2.86 Å and 6 As at 2.95 to 2.96 Å."}, "B": {"r2SCAN_energy_eV": 0.37, "is": "La between the sites. Nearest to the guest are 4 As at 2.71 to 2.72 Å and 6 Ga at 3.09 to 3.10 Å."}, "C": {"r2SCAN_energy_eV": 0.93, "is": "La between the sites, with a displaced Ga atom 3.4 Å from it. Nearest to the guest are 3 As at 2.78 to 2.93 Å and 4 Ga at 3.24 to 3.38 Å."}}, "hops": [{"hop": 1, "between": ["A", "C"], "largest_moves": "Ga by 2.4 Å and La by 1.2 Å", "r2SCAN_energies_along_it_eV": [0.0, 0.22, 0.59, 0.93, 1.02, 0.97, 0.94]}, {"hop": 2, "between": ["C", "C"], "largest_moves": "La by 2.2 Å", "r2SCAN_energies_along_it_eV": [0.93, 1.13, 1.32, 1.23, 1.02, 0.93], "is_the_highest": true}], "a_sequence_of_hops_that_repeats": [1, 2, 1], "at_the_highest_saddle": "Nearest to the guest are 4 As at 2.79 to 2.97 Å and 1 Ga at 3.21 Å."}, "r2SCAN_as_relaxed_by_sites_in_the_supercell_eV": {"64": 1.41, "216": 1.32, "64, for the larger cell's form and saddle": 1.41}, "structures": {"about": "The cells are the host's r²SCAN ones. The atoms are those within 4.5 Å of the guest, in Å from it, as r²SCAN relaxed them. The saddle needn't lie beside the lowest form.", "space_group": "F-43m (216)", "conventional_cell_ang": [[5.667, 0.0, 0.0], [0.0, 5.667, 0.0], [0.0, 0.0, 5.667]], "supercell_ang": [[0.0, 0.0, 17.001], [17.001, 0.0, 0.0], [0.0, 17.001, 0.0]], "lowest_form": ["La 0.00 0.00 0.00", "Ga -1.65 -1.65 -1.64", "Ga 1.65 -1.64 1.65", "Ga -1.65 1.65 1.65", "Ga 1.65 1.65 -1.65", "As 0.00 0.00 -2.95", "As 0.00 2.95 0.00", "As 2.95 0.00 0.00", "As 0.00 -2.95 0.01", "As -2.95 0.00 0.01", "As -0.01 0.00 2.96"], "highest_saddle": ["La 0.00 0.00 0.00", "As -1.73 1.34 1.73", "As 1.74 1.31 -1.75", "As 1.56 -2.03 1.51", "As -1.51 -2.03 -1.56", "Ga 0.03 -3.21 -0.03", "Ga -0.01 2.58 2.91", "Ga -2.91 2.58 0.01", "Ga 2.95 2.57 -0.06", "Ga 0.06 2.57 -2.95", "Ga -2.89 -0.25 -2.94", "Ga 2.94 -0.25 2.89", "Ga -2.92 -0.38 2.92", "Ga 2.96 -0.38 -2.96", "As 1.43 3.86 1.39", "As -1.39 3.86 -1.43", "Ga 0.01 -3.32 3.01", "Ga -3.01 -3.32 -0.01"]}, "warnings_in_any_run_including_those_set_aside": {"cutoff_below_recommended": "The cutoff of 420 eV is below the recommended 500 eV.", "neb_end_point": "The last end point has a residual force of 0.056 eV/Å, so the barrier from this end point is underestimated.", "lost_moment": "An atom or the cell lost its initial magnetic moment."}, "run_times": ["a first look at one charge, with several r²SCAN relaxations side by side, in our DFT code (65 atoms): 653 s on 16 vCPUs (AMD EPYC).", "a stretch of the search, which is many r²SCAN relaxations and elastic bands, in our DFT code, 4 runs (65 atoms): 2,860 to 6,524 s each on 16 vCPUs (AMD EPYC).", "r²SCAN single point, in our DFT code, 2 runs (65 atoms): 66 to 90 s each on 16 vCPUs (AMD EPYC).", "a stretch of the search, which is many r²SCAN relaxations and elastic bands, in our DFT code (217 atoms): 5,408 s on 32 vCPUs (AMD EPYC).", "r²SCAN single point, at the higher cutoff and on the finer mesh, in our DFT code, 4 runs (217 atoms): 578 to 643 s each on 16 vCPUs (AMD EPYC).", "relaxations in r²SCAN and then in HSE06, in our DFT code (65 atoms): 370 s on 16 vCPUs (AMD EPYC).", "elastic bands in r²SCAN and then in HSE06, with their ends' relaxations, in our DFT code, 3 runs (65 atoms): 1,378 to 2,154 s each on 16 vCPUs (AMD EPYC).", "HSE06 single point, in our DFT code (65 atoms): 244 s on 16 vCPUs (AMD EPYC).", "r²SCAN single points that test a closed shell against spin-polarised states, in our DFT code (217 atoms): 684 s on 32 vCPUs (AMD EPYC).", "r²SCAN and HSE06 single points that test a closed shell against spin-polarised states, in our DFT code, 2 runs (65 atoms): 1,394 to 1,579 s each on 16 vCPUs (AMD EPYC)."]}